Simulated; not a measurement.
{"formula": "SrAg4Sb2", "space_group": "R-3m", "property": "Mössbauer parameters", "of": {"nucleus": "121Sb"}, "method": {"name": "r²SCAN", "program": "dft", "known_error": "In our tests its isomer shifts missed 16 measured ones by 0.5 mm/s on average, and its quadrupole couplings missed 83 measured ones of various elements, three of them Sb's, by 10% in the median."}, "notes": ["The parameters are for atoms at rest. Velocities are for the γ ray of 37.13 keV. The coupling is eQVzz, for the ground level's tabulated quadrupole moment Q of −543 mb (Stone, IAEA, INDC(NDS)-0833, 2021).", "The isomer shift is against InSb, from the density at the nucleus by a straight line that is fitted to the measured shifts of 16 sites. In our tests that line put InSb itself at +0.47 mm/s, and not at zero. How well it ranks similar crystals hasn't been tested.", "Spin–orbit coupling is left out, which can move the gradients at and beside Sb. In our tests it moved some heavy elements' by next to nothing, and Bi's in Bi₂Se₃ by over half."], "structure": {"cell": {"a": 4.747, "c": 25.348}, "sites": [["Sr", "3a", 0, 0, 0], ["Ag", "6c", 0, 0, 0.143], ["Ag", "6c", 0, 0, 0.436], ["Sb", "6c", 0, 0, 0.2548]], "relaxed_in": "r²SCAN", "starting_structure": "a measured one from the Crystallography Open Database"}, "values": {"sites": {"Sb": {"isomer_shift_mm_per_s": 0.81, "quadrupole_coupling_mm_per_s": -0.87, "Vzz_1e21_V_per_m2": 1.98, "asymmetry": 0, "Vzz_axis": "along c (towards a neighbouring Ag)"}}}, "ground_state": {"method": "r²SCAN", "program": "dft", "energy_above_hull_meV_per_atom": 14, "magnetic_order": "none"}, "notes_on_the_results": {"notes": ["By Löwdin's projections, Sb's valence shell holds 1.61 s and 4.10 p electrons, of which the p orbital along the axis of Vzz holds 1.36 electrons, and the two across it 1.37 each on average. These counts move charge from anions to cations, so they compare only between sites with like neighbours, and to about 0.03 electron. In our tests an imbalance of under 0.2 electron followed the gradient poorly. In a few test crystals an s electron was worth about −19 mm/s of shift, and a p electron +1."]}, "run_times": {"this_property": ["r²SCAN single point with electric field gradients (7 atoms, 2,916 k-points): 17 s on 16 vCPUs (AMD EPYC).", "r²SCAN single point with electric field gradients (7 atoms, 1,323 k-points): 14 s on 4 vCPUs (AMD EPYC).", "r²SCAN single point (7 atoms, 578 k-points): 13 s on 4 vCPUs (AMD EPYC).", "Together these used 6.3 vCPU-minutes."]}}